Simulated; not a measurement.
{"formula": "TmCu3Fe4O12", "space_group": "Im-3", "property": "magnetic ordering temperature, exchange couplings and magnons", "method": {"name": "r²SCAN linear response, with a classical Monte Carlo", "program": "Our DFT code and UppASD 6.0.2"}, "notes": ["The spins are turned slightly, with all the electrons free to relax, and the energy is mapped on E = −Σ J e·e over pairs of unit vectors, so a positive J favours parallel spins.", "The magnons are from linear spin-wave theory without anisotropy.", "The response leaves out the U with which the crystal was relaxed.", "The Curie–Weiss temperature is much rougher than an ordering temperature, and can have the wrong sign where couplings compete.", "A coupling's neighbours are the number of such pairs that an atom of its first site has, on average.", "With the same couplings, quantum spins S would have mean-field and Curie–Weiss temperatures (S + 1)/S times as large as these classical ones.", "The remaining notes are on the crystal's structure and ground state.", "The measured crystal that matches it was made under high pressure, and may be only metastable at normal pressure.", "Tm is calculated as trivalent, with its 4f electrons held in the core, so their moment and levels are left out. Its PAW file is pslibrary's, regenerated with an added f projector that was set by agreement with VASP.", "Tm's empty 4f level may really lie below the conduction band, and narrow the gap.", "In our tests on oxides, the gap in r²SCAN with a U missed measured ones by 0.5 eV on average, and was about as often too wide as too narrow.", "r²SCAN+U can choose the wrong magnetic order, or give one to a crystal that really has none."], "caution": "Some of these results are doubtful; see the notes after them.", "values": {"neel_temperature_without_4f_moments_K": 584, "mean_field_temperature_without_4f_moments_K": 810, "curie_weiss_temperature_without_4f_moments_K": -833, "model_keeps_the_order": true, "magnon_bandwidth_meV": 96, "fastest_magnon_speed_km_per_s": 30, "mean_spins_with_what_they_induce_μB": {"Fe": 4.67}, "chief_couplings": [{"pair": "Fe–Fe", "distance_Å": 3.68, "neighbours": 6, "spins": "opposed", "J_meV": -34.7}, {"pair": "Fe–Fe", "distance_Å": 5.2, "neighbours": 6, "spins": "parallel", "J_meV": -1.8}, {"pair": "Fe–Fe", "distance_Å": 5.2, "neighbours": 6, "spins": "parallel", "J_meV": 1.0}, {"pair": "Fe–Fe", "distance_Å": 7.35, "neighbours": 6, "spins": "parallel", "J_meV": 1.1}]}, "structure": {"cell": {"a": 7.351}, "sites": [["Tm", "2a", 0, 0, 0], ["Cu", "6b", 0, 0.5, 0.5], ["Fe", "8c", 0.25, 0.25, 0.25], ["O", "24g", 0, 0.1645, 0.3063]], "relaxed_in": "r²SCAN+U (U = 3 eV on Cu and 2.5 eV on Fe)", "starting_structure": "a measured one from the Crystallography Open Database"}, "ground_state": {"method": "r²SCAN+U", "program": "our DFT code", "energy_above_hull_meV_per_atom": 61, "magnetic_order_without_4f_moments": "antiferromagnetic"}, "notes_on_the_results": {"notes": ["In this calculation it is an insulator, with a gap of 0.49 eV. That is judged on a k-mesh, between whose points so narrow a gap may close. The 4f spins of Tm are left out, since those electrons are held in the core. So these results are for the other spins alone. In the real crystal the 4f spins couple to those, which can change the order, its temperature and its magnons, most where the other spins' own couplings are weak.", "All of one atom's couplings add up to: Fe +209 meV. In such a sum each counts as positive where it favours this order. The model fades them out between 7 and 14 Å, and each sum is of the faded ones, though the chief couplings are given whole. In the model, parallel spins lie 212 meV per spin above this order, with the structure held.", "In the model this order is stable against every small turn, so no spiral, canting or other order lies lower.", "The response is on a k-mesh of 125 points, with a smearing of 0.05 eV.", "For Cr, Mn, Fe and Ni, r²SCAN's couplings are usually too strong (judging by Alaei et al., arXiv:2504.15764). Classical spins order too low, which partly hides that in the temperature.", "Once relaxed, the crystal with parallel spins lies only 35.4 meV per spin above this order, which is far less than in the model. So that state has another structure or other moments, which the model leaves out.", "The remaining notes are on the crystal's structure and ground state.", "Against the structure on which the magnetic orders were first compared, the lowest one's relaxation shifts atoms by up to 0.10 Å."]}, "run_times": {"this_property": ["Our DFT code, r²SCAN single point (40 atoms, 54 k-points, spin-polarised, light settings): 20 s on 16 vCPUs (AMD EPYC).", "Our DFT code, r²SCAN single point with exchange couplings (40 atoms, 5×5×5 k-mesh, spin-polarised): 6.6 min on 16 vCPUs (Intel Xeon).", "UppASD, classical Heisenberg Monte Carlo temperature scan with the model's ground state and spin waves (8 spins and 1,000 couplings per cell, supercells of some thousands of spins): 3.0 min on 2 vCPUs (AMD EPYC).", "Together these used 2.0 vCPU-hours."]}}